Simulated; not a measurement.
{"formula": "ZrW2Mn9", "space_group": "R-3m", "property": "orbital make-up of the electronic states", "method": {"name": "r²SCAN, with Löwdin's projections of the states", "program": "our DFT code", "known_error": "In our tests on 61 crystals, our DFT code and VASP agreed within 0.05 eV on a centre and 1 point on a share nine times in ten, but another choice of orbitals often changes a share by 10 to 60% of itself, and typically moves a centre by 0.1 eV, or by 0.3 for an early metal's d and 0.7 for a metal's p."}, "notes": ["Our DFT code projects the states on free atoms' orbitals, made orthogonal by Löwdin's method, and our own script averages over energy, so counts and shares are approximate.", "A shell's centre is the mean energy of the middle 80% of its filled states, over all its element's atoms, and its marks are the means around their 10% and 90% points. Its count includes its share of the bonds, so a formally empty shell has one too.", "Energies are from the Fermi level, and states are counted down to −12 eV, or −17 for Zr 4d and W 5d. A shell may have gaps between its marks, so its centre is a mean and needn't be a level. Weight in a distant band can pull a mark far out, and the centre too.", "Densities of states are of both spins, and are converged to about 5%, except beside narrow peaks and in dips. Those at the Fermi level are averaged over about 0.1 eV, so beside a steep edge they take in its tail.", "The rest of the states lies in shells that aren't named, such as most elements' outer s, or in no orbital, as between the atoms. Most metals' empty p shells aren't projected on, so their neighbours' counts and shares take in part of that weight.", "These states are calculated without spin–orbit coupling, which would split W 5d.", "The remaining notes are on the crystal's structure and ground state.", "r²SCAN can give a metal moments that are too large, or that the real one lacks, and can choose the wrong order.", "r²SCAN's large moments on Mn made several metals' volumes over 5% too large in our tests."], "caution": "The crystal's structure or ground state is in some doubt; see the notes after the results.", "structure": {"cell": {"a": 4.918, "c": 23.913}, "sites": [["Zr", "3a", 0, 0, 0], ["W", "6c", 0, 0, 0.1438], ["Mn", "3b", 0, 0, 0.5], ["Mn", "6c", 0, 0, 0.3374], ["Mn", "18h", 0.1614, 0.8386, 0.246]], "relaxed_in": "r²SCAN", "starting_structure": "a calculated one from the Alexandria database"}, "values": {"filled_shells": {"Zr 4d": {"electrons_per_atom": 3.3, "centre_eV": -2.21, "lower_mark_eV": -4.7, "upper_mark_eV": -0.5}, "W 5d": {"electrons_per_atom": 5.1, "centre_eV": -2.43, "lower_mark_eV": -4.7, "upper_mark_eV": -0.6}, "Mn 3d": {"electrons_per_atom": 5.7, "centre_eV": -2.85, "lower_mark_eV": -4.5, "upper_mark_eV": -0.9}}, "states_at_the_fermi_level_per_eV_per_atom": 0.92, "mean_states_per_eV_per_atom_in_ranges_from_the_fermi_level": {"−1.5 to 0 eV": 0.92, "−0.3 to 0 eV": 0.7, "0 to 0.3 eV": 0.88, "0 to 1.5 eV": 1.14}, "shares_at_the_fermi_level_percent": {"Mn 3d": 65, "W 5d": 20, "Zr 4d": 6, "the rest": 9}, "states_at_the_fermi_level_per_eV_per_atom_of_its_element": {"Zr 4d": 0.67, "W 5d": 1.11, "Mn 3d": 0.79}}, "ground_state": {"method": "r²SCAN", "program": "our DFT code", "energy_above_hull_meV_per_atom": 158, "magnetic_order": "antiferromagnetic"}, "notes_on_the_results": {"notes": ["Within 1.5 eV of the Fermi level the density of states, per eV and atom and averaged over about 0.1 eV, is highest (1.46) at +1.00 eV. Within 1.5 eV of the Fermi level it is lowest (0.55) at −0.20 eV.", "The remaining notes are on the crystal's structure and ground state.", "In its magnetic order, a distortion strains the crystal by up to 0.9% and shifts atoms by up to 0.07 Å, which is averaged out in the structure that is given."]}, "run_times": {"this_property": ["Our DFT code, r²SCAN single point with density of states (24 atoms, 320 k-points, 1,568-point k-mesh for the density of states, spin-polarised): 11 min on 16 vCPUs (Intel Xeon)."]}}